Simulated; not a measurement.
{"formula": "Zr2TaRu5Si2", "space_group": "P4/mbm", "property": "dilute substitutional solute", "of": {"solute": "W"}, "method": {"name": "r²SCAN supercell, relaxed in a fixed cell and corrected for its strain", "program": "dft", "known_error": "In pure non-magnetic metals, plain r²SCAN missed 22 measured heats of solution by 0.13 eV on average and up to 0.5, 32 changes of volume by 0.6 Å³ and up to 3.8, with transition metals' the worst, and 18 bindings with a vacancy by 0.07 eV and up to 0.2, and all three heats at saturation were 0.3 to 0.7 eV too high; no compound was checked."}, "notes": ["One atom of W took the place of one of Ta or Ru or Zr or Si in a supercell of 60 atoms that repeats every 9.7 Å, and the atoms were relaxed in the fixed cell. Each of five unlike sites was calculated.", "An element's sites are numbered in the order in which the structure lists them.", "The values leave out spin–orbit coupling."], "structure": {"cell": {"a": 9.71, "c": 3.272}, "sites": [["Zr", "4g", 0.1734, 0.6734, 0], ["Ta", "2a", 0, 0, 0], ["Ru", "2c", 0, 0.5, 0.5], ["Ru", "8j", 0.0701, 0.2088, 0.5], ["Si", "4g", 0.3757, 0.8757, 0]], "relaxed_in": "r²SCAN", "starting_structure": "a calculated one from the Alexandria database"}, "values": {"replaces": "Ta", "heat_of_solution_from_its_element_eV": 0.61, "chemical_potential_of_the_replaced_atom_for_that_heat_from_its_element_eV": -1.09, "heat_of_solution_at_saturation_eV": 0.61, "change_of_volume_Å3_per_solute_atom": -1.4}, "ground_state": {"method": "r²SCAN", "program": "dft", "energy_above_hull_meV_per_atom": 0, "magnetic_order": "none"}, "notes_on_the_results": {"notes": ["Its heat of solution on Ta is 0.61 eV, counted from bcc W (space group Im-3m). That is for the growth of the host that favours the solute most, with a chemical potential, counted from the element at 0 K, of −1.09 eV for Ta, in equilibrium with solid Ta₂Ru₅Si (structure by analogy), solid Zr₃Ru₅Si₂ from Alexandria and solid ZrRu₄Si₂ (structure by analogy). The heat would be 0.83 eV on Ru2, 1.23 eV on Ru1, 1.62 eV on Zr and 2.46 eV on Si, in the growth that favours each. So those differences needn't be site preferences. The W prefers the site of Ta to that of Ru2 by 0.52 eV where the host is grown poorest in Ta, the site of Ru2 to that of Ta by 0.41 eV where it is poorest in Ru, the site of Ta to that of Ru2 by 0.11 eV where it is poorest in Zr, and the site of Ta to that of Ru2 by 0.29 eV where it is poorest in Si. None of the compounds of W that were calculated would form first in that growth, so the heat at saturation is the same. The higher the heat at saturation, the less dissolves.", "With the W on Ta, relaxing moves the nearest atoms: 8 Ru by 0.03 Å inwards. The W stays on the site, and as nearest neighbours has 8 Ru at 2.66 Å. By the cell's stress and the host's bulk modulus, each atom of W would shrink the crystal by 1.4 Å³, or 9% of a mean atom's volume. The W itself has next to no moment. The cell has a net moment of 2.09 μB. The host's largest moments, up to 0.12 μB, are on 8 Ru at 2.7 Å and 4 Ru at 5.4 Å from the solute's site. The heat is that of this magnetic state, though a real metal may screen such moments, and the functional may overstate them.", "On Ru2 the W would change the volume by +2.8 Å³, and has 2 Si at 2.41 Å and 2 Ta at 2.69 Å. On Ru1 it would change the volume by +3.1 Å³, and has 4 Si at 2.41 Å and 4 Zr at 2.87 Å. On Zr it would change the volume by −4.9 Å³, and has 3 Si at 2.68 to 2.90 Å, 10 Ru at 2.88 to 3.06 Å and 2 Zr at 3.14 Å. On Si it would change the volume by +8.2 Å³, and has 6 Ru at 2.46 to 2.50 Å and 3 Zr at 2.91 Å.", "No site between the atoms was calculated. Each cell was relaxed again after the W had been pushed 0.3 Å off its place, so that no symmetry could hold it. That gained no more than 0.02 eV. A lower form may still have been missed. Zero-point motion and the entropy of vibrations are left out."]}, "run_times": {"this_property": ["Choice of a supercell: 4 s on 16 vCPUs (AMD EPYC).", "r²SCAN single point, 14 runs: from 8 s (20 atoms, 450 k-points) to 14 min (60 atoms, 150 k-points, spin-polarised) on 16 vCPUs, summing to 61 min.", "r²SCAN relaxation in a fixed cell, 19 runs (60 atoms, 3×3×3 k-mesh): from 17 s (4 steps) to 12 min (spin-polarised, 13 steps) on 16 vCPUs, summing to 54 min.", "Together these used 31 vCPU-hours.", "Its runs, timed or not, include those on the perfect crystal, but not any shared ones behind its elements' energies and its competing phases."]}}